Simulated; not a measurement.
{"formula": "SnO2", "space_group": "P4_2/mnm", "property": "point defect", "of": {"defect": "interstitial Si"}, "method": {"name": "DD-RSH-CAM supercell at one k-point, with the atoms relaxed from where r²SCAN left them after a search in PBEsol, and corrected for its size, with r²SCAN's changes of energy in a larger supercell of 144 atoms", "program": "VASP 6.6.1, with our DFT code for the band gap and the permittivities, and pydefect 0.10.1 for the correction", "known_error": "This sort of defect wasn't checked systematically, but donors' levels deeper than 0.1 eV were 0.4 eV from measured ones on average, and anion vacancies' 0.2 eV; those tests had no larger supercell and no relaxation in the hybrid. This method failed a later check on impurities of many sorts, though it would have passed without the cases in Ge. It missed 6 of 24 measured levels, and we allowed at most a fifth. With each missed one put at a band edge, it was off by 19% of the gap on average, and a guess of mid-gap by 28%. That leaves out 82 more, which it hadn't settled or hadn't been run for. Of the 17 in hosts other than Ge it missed 3, and was off by 14%, against that guess's 25%."}, "notes": ["Charges from +4 to 0 were calculated, in a supercell of 72 atoms whose images lie 9.5 Å apart. There, at one mean-value k-point, away from Γ, VASP relaxed 22 defect structures with PBEsol, and then, with r²SCAN, the best at each charge that the defect held. A relaxation stops, often at its first step in the second functional, once it is predicted to gain under 4 meV more in the first or 8 meV in the second, and that gain is counted. One that runs out of steps may have up to 50 meV left. The size correction (after Kumagai and Oba) uses a static permittivity of 9.6 to 11.9 by axis.", "Only its likeliest places were calculated, so a lower one may have been missed.", "The remaining notes are on the crystal's structure and ground state.", "The gap of an oxide of Zn, Cd, In or tetravalent Sn in r²SCAN is often half the real one."], "caution": "Some of these results are doubtful; see the notes after them.", "structure": {"cell": {"a": 4.76, "c": 3.201}, "sites": [["Sn", "2a", 0, 0, 0], ["O", "4f", 0.3059, 0.3059, 0]], "relaxed_in": "r²SCAN", "starting_structure": "a measured one from the Crystallography Open Database"}, "values": {"stable_charges": null, "transition_levels": null}, "ground_state": {"method": "r²SCAN", "program": "our DFT code", "energy_above_hull_meV_per_atom": 0, "magnetic_order": "none"}, "notes_on_the_results": {"notes": ["VASP then relaxed the perfect cell and four of the defect's structures in DD-RSH-CAM, on the same lattice. The perfect cell's atoms moved by up to 0.01 Å, which gained 0.01 eV, and the defect's structures were given the same moves beforehand. The valence-band top is the perfect cell's highest level, moved by r²SCAN's step from its k-point to the true top. The gap of 4.15 eV is DD-RSH-CAM's by our DFT code on r²SCAN's structure, plus the 0.01 eV by which relaxing widened it at the cell's k-point. These values leave out spin–orbit coupling, which hardly changes the ground state's gap. DD-RSH-CAM's share of exact exchange falls from 100% at short range to 24% at long range, which is the inverse of the crystal's electronic permittivity, and is half way between at 0.3 Å.", "With r²SCAN, VASP also relaxed the states that are stable or nearly so in a larger supercell, of 144 atoms whose images lie 13.5 Å apart, and corrected them likewise. That changed their energies by −0.06 eV at +4, −0.08 eV at +3 and −0.11 eV at +2. DD-RSH-CAM wasn't run in that cell, and its energies at those charges are given the same changes. A still larger cell might move a level by up to as much again, either way.", "Its levels in DD-RSH-CAM aren't settled, since at a charge of +3 and +2 a carrier has a wide orbital, which in so small a cell gains up to 0.5 eV too much by exchange with itself.", "Counting from the valence-band top, the study from r²SCAN's energies, in HSE06's gap of 2.8 eV, has (+4/+3) at 2.60 eV; (+3/+1) at 2.78 eV; (+1/0) shallow, about 0.025 eV from the conduction-band bottom by a hydrogen-like model. That puts (+4/+3) 0.24 eV and (+3/+1) 0.06 eV below HSE06's conduction-band bottom.", "These further numbers aren't settled. By DD-RSH-CAM's own states, at +4, +3, +2 and +1, (+4/+3) lies 0.58 eV below the conduction-band bottom, and (+3/+2) lies 0.36 eV below the conduction-band bottom. The energy of so spread an electron depends on the cell. At its one k-point, the perfect crystal's lowest empty level lies 1.06 eV above the conduction-band bottom, and the electron gains up to 0.45 eV by exchange with itself.", "This defect has settled charges or levels only in r²SCAN, so no other functional confirms them.", "Across a series of dopants between the atoms in this crystal, r²SCAN and HSE06 agree on the trend of the levels that both give as values. Among 9 dopants, 13 pairs of those levels have the same charges and lie at least 5% of the gap apart in some functional, and both put 13 of these pairs in the same order. That leaves out any level that one of them doesn't settle, on which they may agree less. On whether a dopant can turn positive, negative, both or neither anywhere in the gap, they agree for 8 of the 8 whose stable charges both give. DD-RSH-CAM has too few of those levels to be compared."]}, "run_times": {"this_property": ["Our DFT code, r²SCAN DFPT permittivity and Born charges with their ground state (6 atoms, 192 k-points, further k-points of its own for the field's response): 23 s on 4 vCPUs (Intel Xeon 6975P-C).", "Our DFT code, RPA@r²SCAN dielectric matrix at one q-point with its ground state (6 atoms, 8 k-points, 651 empty bands, 150 eV screening cutoff): 4 s on 4 vCPUs (AMD EPYC).", "Our DFT code, DD-RSH-CAM single point (6 atoms, 175 k-points): 8 s on 16 vCPUs (AMD EPYC).", "Our DFT code, r²SCAN single point (6 atoms, 175 k-points): 2 s on 4 vCPUs (AMD EPYC).", "Our DFT code, HSE06 single point (6 atoms, 175 k-points): 9 s on 16 vCPUs (AMD EPYC).", "Our DFT code, r²SCAN single point with band energies (6 atoms, 250 k-points, bands at 4 k-points): 5 s on 4 vCPUs (AMD EPYC).", "Our DFT code, r²SCAN DFPT Γ-point phonons, permittivity and Born charges with their ground state (6 atoms, 192 k-points, further k-points of its own for the field's response): 4 s on one H100 GPU.", "pydefect, finite-size charge corrections, 27 runs: 2 to 3 s each on 4 vCPUs (AMD EPYC), summing to 64 s.", "Its runs, timed or not, include those on the perfect crystal, and the semilocal search for the defect's structures."]}}